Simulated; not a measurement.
{"step": "Si3H8* + I* → SiH3SiH2SiH2* + HI*", "face": "hexagonal MoSi₂(10-11)", "about": "Part of a network of reactions for the thermal atomic layer deposition of MoSi2 on itself. The slab was cut from the crystal at rev-vdW-DF2's lattice (a = 4.612, c = 6.600 Å), and is 6.8 Å thick, with its lowest 45% of atoms held and Si outermost. In rev-vdW-DF2 it had the lowest surface energy, by only 0.7%, of 24 endings of 6 low-index faces that aren't polar, each in its smallest cell, at chemical potentials midway between those of the film's equilibria with its two neighbouring solids. In rev-vdW-DF2's tests of this slab with Cl, CO and an adatom, a finer k-mesh than the energies' moved an energy of adsorption by up to 0.02 eV (1.5%), a wider cell (where the site was the same) by 0.02 eV (1.3%), and more held layers by 0.03 eV (2.0%), where the percentages are of those energies' mean size. The solid MoSi2 of a cycle's reactions is the usual form, against which this one's static energy is +0.028 eV an atom in rev-vdW-DF2. The film is taken to be this form of the crystal, though it may grow in another, or be amorphous.", "method": "Plane-wave PAW DFT in our DFT code. rev-vdW-DF2 made the structures and vibrations, from starts that learned potentials proposed, and r²SCAN+rVV10, optB88-vdW and RPBE are single points on those structures. optB88-vdW is close kin to rev-vdW-DF2, so their agreement shows little, and RPBE has no dispersion, so it binds large fragments too weakly. A star marks what is adsorbed. Each fragment is alone in its cell on a clean face, where a film that grows is crowded and rough. Energies are electronic, with no zero-point energy unless they say so. The slab is Mo18Si42, with its lowest 27 atoms held, in a cell of 1.07 nm² by 25 Å, with a dipole correction. Its k-mesh is 2×2 shifted for structures and 3×3 for energies, which are extrapolated from a Gaussian smearing of 0.2 eV. Each energy had a search for lower electronic states. rev-vdW-DF2's also tested for a magnet, and the other methods have spin only where it found one. Wavenumbers are with the slab held still, so by the reduced mass the stretch of a bond to one of its atoms is too low, by up to about half where that atom is much the lighter. Reactants and products are each at their lowest found, and apart, from runs that aren't among those timed here. For a metal complex that any cycle doses, a whole silane, H2, O2, O3 and N2O, that is only among the forms in which it lands from the gas. Atoms count as bonded within 1.22 times the sum of their covalent radii plus 0.1 Å, and hollows of different stacking aren't told apart.", "search": "The learned potential PET-MAD began 18 scans and 40 guesses with the bonds half made, and refined the lowest, which it also tried at 24 other places. Another learned potential climbed from 32 copies of the lowest tops. DFT tried 3 of the lowest paths, and a lower one may exist. Moves between sites and conformers are taken to be faster than the step. One calculator jumped between all these structures, which is the likely cause of any warning on its trajectory's energy.", "known_errors": ["Against 15 barriers of small molecules on Ru, Rh, Ir and NiAl, derived from measurements (three are those of functionals that match molecular beams, one of them RPBE), the mean absolute error was 0.41 eV (46% of the mean size) in rev-vdW-DF2, 0.50 (55%) in r²SCAN+rVV10, 0.35 (39%) in optB88-vdW and 0.16 (18%) in RPBE. On average rev-vdW-DF2 put the 7 from the gas 0.56 eV (77%) too low, the 5 splittings on the surface 0.29 eV (31%) too low and the 3 recombinations 0.28 eV (22%) too high. In rev-vdW-DF2, 29 differences between them of over 0.2 eV (0.87 on average) were 58% off, and 86% had the right sign. So rev-vdW-DF2 missed our pass mark (0.2 eV and 25%, with differences under 50% off and 85% right in sign). RPBE met it. Trends between faces are barely tested. No measured case had a halogen, a precursor or a large ligand, or was on Mo or a silicide.", "A random 162 steps were searched again on PET-MAD alone, about three times as hard and from another seed. In rev-vdW-DF2 its top was over 0.1 eV lower (about 14% of a typical barrier) in 24, and that much higher in 11. Only 10 of the lower ones were converged saddles that lead to the products, and those were at most 0.5 eV lower.", "As a test of the program alone, VASP made r²SCAN+rVV10 single points on the same structures for 1099 steps of smaller fragments without spin. Its barriers differed from our DFT code's by a mean 0.004 eV (0.6% of their mean size), and by at most 0.03."], "outcome": "The top is a saddle that was converged on DFT's forces, with a negative curvature along its mode. DFT relaxations from its two sides gave the structures before and after it. Those could stop at 0.05 eV/Å, so either may be a shelf and no true minimum.", "top_above_the_reactants_eV": {"rev-vdW-DF2": 1.24, "r²SCAN+rVV10": 1.3, "optB88-vdW": 1.33, "RPBE": 1.55, "range": "0.31 eV, 23% of their mean size (0.09 eV without RPBE)"}, "reaction_energy_eV": {"rev-vdW-DF2": 0.46, "r²SCAN+rVV10": 0.44, "optB88-vdW": 0.68, "RPBE": 0.67, "range": "0.24 eV, 43% of their mean size (0.24 eV without RPBE)", "signs": "agree"}, "rates": {"about": "By transition-state theory, at kT/h over the highest in free energy of the top and the two sides, with no tunnelling, diffusion or count of equivalent paths. Where two fragments meet, a constant is per site, and is to be multiplied by both coverages. The adsorbate's atoms vibrate harmonically on a rigid slab, with imaginary modes and those under 50 cm⁻¹ raised to that, which understates the entropy of what is loosely bound.", "°C": [200, 300, 400], "forward": {"rev-vdW-DF2_zero_point_change_to_the_top_eV": -0.07, "rev-vdW-DF2_prefactor_over_the_top_at_300_°C_per_s": "2.4e+11", "log10_rate_constant_per_s": {"rev-vdW-DF2": [-1.1, 1.1, 2.6], "r²SCAN+rVV10": [-1.7, 0.6, 2.2], "optB88-vdW": [-2.1, 0.3, 1.9], "RPBE": [-4.3, -1.6, 0.3], "range": [3.2, 2.7, 2.3], "range_without_RPBE": [1.0, 0.8, 0.7]}}, "backward": {"rev-vdW-DF2_zero_point_change_to_the_top_eV": 0.06, "rev-vdW-DF2_prefactor_over_the_top_at_300_°C_per_s": "5.8e+12", "log10_rate_constant_per_s": {"rev-vdW-DF2": [3.8, 5.4, 6.5], "r²SCAN+rVV10": [3.1, 4.8, 6.0], "optB88-vdW": [5.2, 6.6, 7.5], "RPBE": [2.8, 4.6, 5.8], "range": [2.4, 2.0, 1.7], "range_without_RPBE": [2.1, 1.8, 1.5]}}}, "in_rev-vdW-DF2": {"apart": {"Si3H8*": "no bond to the slab", "I*": "I to 1 Mo and 1 Si", "HI*": "no bond to the slab", "SiH3SiH2SiH2*": "Si to 1 Si; Si to 1 Mo and 1 Si; H to 1 Mo and 1 Si; H to 1 Si"}, "along_the_path": {"before": {"eV_against_the_top_on_the_structures_mesh": -1.26, "parting_Si1–H3_Å": 1.51, "forming_H3–I12_Å": 3.39, "bonded": "I to 1 Mo and 1 Si"}, "top": {"eV_against_the_top_on_the_structures_mesh": 0.0, "parting_Si1–H3_Å": 2.24, "forming_H3–I12_Å": 1.75, "bonded": "Si to 1 Si; I to 1 Mo and 1 Si"}, "after": {"eV_against_the_top_on_the_structures_mesh": -0.01, "parting_Si1–H3_Å": 2.6, "forming_H3–I12_Å": 1.73, "bonded": "Si to 1 Si; I to 1 Mo and 1 Si"}}, "at_the_top": {"bonds_to_the_slab_Å": {"Si1–Si(s)": [2.44], "I12–Si(s)": [2.9], "I12–Mo(s)": [2.95]}, "own_bonds_Å": {"Si1–H2": 1.51, "Si1–H4": 1.5, "Si1–Si5": 2.37, "Si5–H6": 1.5, "Si5–H7": 1.5, "Si5–Si8": 2.36, "Si8–H9": 1.49, "Si8–H10": 1.49, "Si8–H11": 1.5, "H3–I12": 1.75}, "bader_charge_e": -0.13, "bader_charges_e": {"Si1": 1.27, "Si5": 1.23, "Si8": 1.97, "I12": 0.02}, "work_function_eV": {"clean": 5.07, "with_it": 4.89}, "d_band_centre_of_the_bonded_atoms_when_clean_eV": -0.1, "largest_move_of_a_slab_atom_Å": 0.84, "wavenumbers_cm-1": "106i 44 50 67 74 82 89 103 127 163 168 229 324 355 429 453 473 489 502 590 640 679 696 843 871 886 902 918 1381 2047 2077 2084 2097 2134 2149 2157", "structure_Å": "Si1 0.00 0.00 1.86; H2 1.46 -0.38 1.77; H3 -2.18 0.49 2.07; H4 -0.59 -1.00 2.82; Si5 0.21 2.09 2.96; H6 0.86 1.68 4.25; H7 1.23 2.88 2.20; Si8 -1.59 3.51 3.51; H9 -1.66 4.67 2.57; H10 -2.90 2.79 3.50; H11 -1.35 4.03 4.89; I12 -3.72 -0.23 1.65; Si(s) -0.78 -0.32 -0.43; Mo(s) -3.19 0.35 -1.19; Si(s) -6.02 -1.27 0.21"}}, "notes": ["Si3H8* is taken as it lands from the gas, with no full bond from its Si to the slab. A form with one may be much lower, and may be the one in which it lands on another face."], "doubts": ["Some of these results are doubtful; see the notes after them."], "notes_on_the_results": {"doubts": ["I* moves an atom of the slab by 0.85 Å, so it doesn't simply lie on the face as that was cut.", "SiH3SiH2SiH2* is 0.17 eV higher in rev-vdW-DF2 in the lowest pose found with no bond past the usual limit.", "The top moves an atom of the slab by 0.84 Å, so it doesn't simply lie on the face as that was cut."]}, "run_times": ["a search for a fragment's poses with the learned potential PET-MAD (71 atoms): 670 s on 16 vCPUs (Intel Xeon).", "a search for a step's saddles with the learned potential PET-MAD (72 atoms): 2,411 s on 16 vCPUs (Intel Xeon).", "rev-vdW-DF2 search for a saddle and its ends in our DFT code, with the learned potential PET-MAD choosing the steps, 2 runs (72 atoms): 414 to 503 s each on 16 vCPUs (AMD EPYC).", "rev-vdW-DF2 relaxation of a slab in our DFT code (60 atoms): 35 s on 16 vCPUs (Intel Xeon).", "rev-vdW-DF2 single point on a slab in our DFT code, with a search for lower electronic states, 3 runs (60 to 72 atoms): 21 to 222 s each on 16 vCPUs (AMD EPYC, Intel Xeon).", "r²SCAN+rVV10 single point on a slab in our DFT code, with a search for lower electronic states, 2 runs (60 to 72 atoms): 94 to 157 s each on 16 vCPUs (Intel Xeon).", "optB88-vdW single point on a slab in our DFT code, with a search for lower electronic states, 2 runs (60 to 72 atoms): 38 to 58 s each on 16 vCPUs (Intel Xeon).", "RPBE single point on a slab in our DFT code, with a search for lower electronic states, 2 runs (60 to 72 atoms): 33 to 37 s each on 16 vCPUs (AMD EPYC, Intel Xeon).", "searches for saddles and their ends with a learned potential, and not DFT (72 atoms): 24 s on one shared H100.", "rev-vdW-DF2 force constants of an adsorbate by finite differences in our DFT code, 2 runs (72 atoms): 232 to 485 s each on 16 vCPUs (AMD EPYC, Intel Xeon)."]}